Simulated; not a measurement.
{"formula": "NaBiO3", "space_group": "R-3", "property": "the gap and the moments in HISS, a hybrid with two range separations", "method": {"name": "a middle-range hybrid, starting from the crystal as relaxed in r²SCAN", "program": "dft", "run_in": "HISS", "in_general": "HISS has exact exchange only at middle range (Lucero et al., 2012). Spin–orbit coupling and zero-point motion are left out. Allowing for those, in our tests it usually beat HSE06 in main-group semiconductors above 1.5 eV (tetrahedral ones mostly within 0.3), copper and silver halides, and wide-gap ionic crystals, though there it stays too narrow. Narrower gaps were too wide, and transition-metal oxides' by up to 3 eV. The DFT code gives the levels and the moments, and our own scripts find the band edges among them.", "caveats": ["The authors of HISS fitted its three parameters partly to the band gaps of a small set of solids, and this crystal may have been among them."]}, "notes": ["The DFT code calculated the crystal as relaxed in r²SCAN, with no atom moved, in HISS, which has exact exchange only at middle range, on PBE: at most 36%, where two electrons are 0.8 Å apart, and none where they meet or are far apart."], "values": {"band_gap_by_HISS_in_eV": 3.25, "excess_of_the_least_direct_gap_over_the_band_gap_by_HISS_in_eV": 0.09}, "structure": {"cell": {"a": 5.586, "c": 15.893}, "sites": [["Na", "6c", 0, 0, 0.1388], ["Bi", "6c", 0, 0, 0.3433], ["O", "18f", 0.0169, 0.3869, 0.9254]], "relaxed_in": "r²SCAN", "starting_structure": "a measured one from the Crystallography Open Database"}, "notes_on_the_results": {"notes": ["Band gap (HISS): 3.25 eV, indirect, from a point near k = (0.25, 0.25, 0) to Γ. The least direct gap is 3.34 eV, at Γ. r²SCAN's own gap is 1.72 eV, from a point near k = (0.55, −0.37, 0.37) to Γ, and its least direct gap is 1.85 eV. Here k is in the reciprocal axes of the conventional cell."]}, "run_times": {"this_calculation": ["HISS single point with band energies (10 atoms, 4×4×4 k-mesh, bands at 2 k-points): 18 s on 16 vCPUs (AMD EPYC)."]}}